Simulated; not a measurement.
{"formula": "La2ThS5", "space_group": "Pnma", "property": "infrared spectrum", "method": {"name": "r²SCAN, from the harmonic vibrations at Γ and the Born charges", "program": "dft", "known_error": "In our tests of r²SCAN on 200 measured infrared and Raman lines of 41 crystals, half of the frequencies were within 1.6% and nine in ten within 7%, soft ones worst, but no intensity was compared with a measurement."}, "notes": ["By symmetry, the optical modes are 14Ag + 10B1g + 14B2g + 10B3g, seen in Raman spectra alone; 13B1u + 9B2u + 13B3u, seen in infrared spectra alone; and 10Au, seen in neither.", "Only a few kinds of bond are examined in naming a mode's motion, so it may also stretch others.", "The lines are at their harmonic, transverse frequencies. Stability away from Γ wasn't calculated. Intensities are areas, averaged over directions and for a mole of the formula as it's written. A relative one has the largest as 100, and is null where symmetry forbids the line. Brackets give the direction of the field that is absorbed. Only the main shares of the kinetic energy are given.", "The values leave out spin–orbit coupling.", "The remaining notes are on the crystal's structure and ground state.", "The gap in r²SCAN is typically 20 to 30% too narrow, by our tests."], "caution": "Some of these results are doubtful; see the notes after them.", "structure": {"cell": {"a": 12.184, "b": 8.385, "c": 7.647}, "sites": [["La", "8d", 0.1767, 0.001, 0.0227], ["Th", "4c", 0.0087, 0.25, 0.5721], ["S", "4c", 0.0022, 0.25, 0.9549], ["S", "4c", 0.1878, 0.25, 0.3324], ["S", "4c", 0.2847, 0.25, 0.8045], ["S", "8d", 0.0974, 0.5403, 0.6625]], "relaxed_in": "r²SCAN", "starting_structure": "a calculated one from the Materials Project"}, "values": {"infrared_active_lines": 35, "strongest_line_cm-1": 180, "its_intensity_km_per_mol": 867, "total_intensity_km_per_mol": 4612, "highest_polar_longitudinal_frequency_cm-1": 337, "lines": [{"frequency_cm-1": 60, "symmetry": "Ag", "relative_intensity": null, "raman_active": true, "kinetic_energy": "La 73%"}, {"frequency_cm-1": 60, "symmetry": "Au", "relative_intensity": null, "raman_active": false, "kinetic_energy": "Th 43%, La 43%"}, {"frequency_cm-1": 61, "symmetry": "B1g", "relative_intensity": null, "raman_active": true, "kinetic_energy": "La 88%"}, {"frequency_cm-1": 62, "symmetry": "B3g", "relative_intensity": null, "raman_active": true, "kinetic_energy": "La 87%"}, {"frequency_cm-1": 64, "symmetry": "B2g", "relative_intensity": null, "raman_active": true, "kinetic_energy": "Th 79%"}, {"frequency_cm-1": 66, "symmetry": "Au", "relative_intensity": null, "raman_active": false, "kinetic_energy": "La 56%, Th 37%"}, {"frequency_cm-1": 66, "symmetry": "B3u (∥ a)", "relative_intensity": 0, "raman_active": false, "kinetic_energy": "Th 74%"}, {"frequency_cm-1": 67, "symmetry": "B1u (∥ c)", "relative_intensity": 1, "raman_active": false, "kinetic_energy": "Th 52%, La 39%"}, {"frequency_cm-1": 74, "symmetry": "B2u (∥ b)", "relative_intensity": 3, "raman_active": false, "kinetic_energy": "La 57%, Th 38%"}, {"frequency_cm-1": 77, "symmetry": "B3g", "relative_intensity": null, "raman_active": true, "kinetic_energy": "La 66%, Th 17%, S 17%"}, {"frequency_cm-1": 79, "symmetry": "Au", "relative_intensity": null, "raman_active": false, "kinetic_energy": "La 84%"}, {"frequency_cm-1": 79, "symmetry": "Ag", "relative_intensity": null, "raman_active": true, "kinetic_energy": "Th 86%"}, {"frequency_cm-1": 85, "symmetry": "B2g", "relative_intensity": null, "raman_active": true, "kinetic_energy": "Th 89%"}, {"frequency_cm-1": 87, "symmetry": "B1g", "relative_intensity": null, "raman_active": true, "kinetic_energy": "La 94%"}, {"frequency_cm-1": 87, "symmetry": "Ag", "relative_intensity": null, "raman_active": true, "kinetic_energy": "Th 77%, La 15%"}, {"frequency_cm-1": 88, "symmetry": "B2u (∥ b)", "relative_intensity": 0, "raman_active": false, "kinetic_energy": "La 88%"}, {"frequency_cm-1": 95, "symmetry": "Au", "relative_intensity": null, "raman_active": false, "kinetic_energy": "La 94%"}, {"frequency_cm-1": 97, "symmetry": "B1g", "relative_intensity": null, "raman_active": true, "kinetic_energy": "La 95%"}, {"frequency_cm-1": 98, "symmetry": "B3g", "relative_intensity": null, "raman_active": true, "kinetic_energy": "La 69%, Th 23%"}, {"frequency_cm-1": 101, "symmetry": "B1u (∥ c)", "relative_intensity": 2, "raman_active": false, "kinetic_energy": "La 59%, Th 38%"}, {"frequency_cm-1": 104, "symmetry": "B2g", "relative_intensity": null, "raman_active": true, "kinetic_energy": "La 74%, S 23%"}, {"frequency_cm-1": 107, "symmetry": "Ag", "relative_intensity": null, "raman_active": true, "kinetic_energy": "La 95%"}, {"frequency_cm-1": 108, "symmetry": "B1u (∥ c)", "relative_intensity": 1, "raman_active": false, "kinetic_energy": "La 52%, Th 38%"}, {"frequency_cm-1": 114, "symmetry": "B3u (∥ a)", "relative_intensity": 1, "raman_active": false, "kinetic_energy": "Th 51%, La 44%"}, {"frequency_cm-1": 119, "symmetry": "B2u (∥ b)", "relative_intensity": 0, "raman_active": false, "kinetic_energy": "La 96%"}, {"frequency_cm-1": 120, "symmetry": "B1g", "relative_intensity": null, "raman_active": true, "kinetic_energy": "Th 85%"}, {"frequency_cm-1": 128, "symmetry": "B1u (∥ c)", "relative_intensity": 2, "raman_active": false, "kinetic_energy": "La 87%"}, {"frequency_cm-1": 130, "symmetry": "B2g", "relative_intensity": null, "raman_active": true, "kinetic_energy": "La 86%"}, {"frequency_cm-1": 130, "symmetry": "B3u (∥ a)", "relative_intensity": 4, "raman_active": false, "kinetic_energy": "La 74%, S 23%"}, {"frequency_cm-1": 131, "symmetry": "Ag", "relative_intensity": null, "raman_active": true, "kinetic_energy": "La 89%"}, {"frequency_cm-1": 138, "symmetry": "B3g", "relative_intensity": null, "raman_active": true, "kinetic_energy": "La 45%, Th 29%, S 26%"}, {"frequency_cm-1": 139, "symmetry": "Au", "relative_intensity": null, "raman_active": false, "kinetic_energy": "S 84%, La 16%", "motion": "stretches La–S"}, {"frequency_cm-1": 141, "symmetry": "B1g", "relative_intensity": null, "raman_active": true, "kinetic_energy": "S 84%, La 16%", "motion": "stretches La–S"}, {"frequency_cm-1": 145, "symmetry": "B3g", "relative_intensity": null, "raman_active": true, "kinetic_energy": "S 82%, La 18%", "motion": "stretches La–S"}, {"frequency_cm-1": 147, "symmetry": "B2g", "relative_intensity": null, "raman_active": true, "kinetic_energy": "La 88%"}, {"frequency_cm-1": 153, "symmetry": "B2u (∥ b)", "relative_intensity": 28, "raman_active": false, "kinetic_energy": "S 95%", "motion": "stretches La–S"}, {"frequency_cm-1": 155, "symmetry": "B3u (∥ a)", "relative_intensity": 13, "raman_active": false, "kinetic_energy": "La 58%, S 38%"}, {"frequency_cm-1": 156, "symmetry": "Ag", "relative_intensity": null, "raman_active": true, "kinetic_energy": "S 89%", "motion": "stretches La–S"}, {"frequency_cm-1": 163, "symmetry": "B2g", "relative_intensity": null, "raman_active": true, "kinetic_energy": "S 87%", "motion": "stretches La–S"}, {"frequency_cm-1": 165, "symmetry": "B1u (∥ c)", "relative_intensity": 68, "raman_active": false, "kinetic_energy": "S 88%", "motion": "stretches La–S"}, {"frequency_cm-1": 166, "symmetry": "B3u (∥ a)", "relative_intensity": 96, "raman_active": false, "kinetic_energy": "S 57%, La 34%", "motion": "stretches La–S"}, {"frequency_cm-1": 170, "symmetry": "B3g", "relative_intensity": null, "raman_active": true, "kinetic_energy": "S 75%, Th 19%", "motion": "stretches La–S"}, {"frequency_cm-1": 171, "symmetry": "B3u (∥ a)", "relative_intensity": 17, "raman_active": false, "kinetic_energy": "S 68%, La 25%", "motion": "stretches La–S"}, {"frequency_cm-1": 173, "symmetry": "Ag", "relative_intensity": null, "raman_active": true, "kinetic_energy": "S 94%", "motion": "stretches La–S"}, {"frequency_cm-1": 175, "symmetry": "B1g", "relative_intensity": null, "raman_active": true, "kinetic_energy": "S 100%", "motion": "stretches La–S"}, {"frequency_cm-1": 175, "symmetry": "B1u (∥ c)", "relative_intensity": 6, "raman_active": false, "kinetic_energy": "S 93%"}, {"frequency_cm-1": 179, "symmetry": "Au", "relative_intensity": null, "raman_active": false, "kinetic_energy": "S 97%", "motion": "stretches La–S"}, {"frequency_cm-1": 180, "symmetry": "B2u (∥ b)", "relative_intensity": 100, "raman_active": false, "kinetic_energy": "S 88%", "motion": "stretches La–S"}, {"frequency_cm-1": 181, "symmetry": "B2g", "relative_intensity": null, "raman_active": true, "kinetic_energy": "S 89%", "motion": "stretches La–S"}, {"frequency_cm-1": 184, "symmetry": "Au", "relative_intensity": null, "raman_active": false, "kinetic_energy": "S 94%", "motion": "stretches La–S"}, {"frequency_cm-1": 184, "symmetry": "B2u (∥ b)", "relative_intensity": 21, "raman_active": false, "kinetic_energy": "S 97%", "motion": "stretches La–S"}, {"frequency_cm-1": 185, "symmetry": "B3u (∥ a)", "relative_intensity": 5, "raman_active": false, "kinetic_energy": "S 92%", "motion": "stretches La–S"}, {"frequency_cm-1": 186, "symmetry": "B3g", "relative_intensity": null, "raman_active": true, "kinetic_energy": "S 94%", "motion": "stretches La–S"}, {"frequency_cm-1": 192, "symmetry": "Ag", "relative_intensity": null, "raman_active": true, "kinetic_energy": "S 99%", "motion": "stretches La–S"}, {"frequency_cm-1": 197, "symmetry": "B2u (∥ b)", "relative_intensity": 9, "raman_active": false, "kinetic_energy": "S 96%", "motion": "stretches La–S"}, {"frequency_cm-1": 201, "symmetry": "B1u (∥ c)", "relative_intensity": 34, "raman_active": false, "kinetic_energy": "S 93%", "motion": "stretches Th–S and La–S"}, {"frequency_cm-1": 202, "symmetry": "B2g", "relative_intensity": null, "raman_active": true, "kinetic_energy": "S 97%", "motion": "stretches Th–S and La–S"}, {"frequency_cm-1": 203, "symmetry": "Ag", "relative_intensity": null, "raman_active": true, "kinetic_energy": "S 96%", "motion": "stretches Th–S and La–S"}, {"frequency_cm-1": 210, "symmetry": "B1g", "relative_intensity": null, "raman_active": true, "kinetic_energy": "S 96%", "motion": "stretches La–S"}, {"frequency_cm-1": 214, "symmetry": "Ag", "relative_intensity": null, "raman_active": true, "kinetic_energy": "S 98%", "motion": "stretches Th–S"}, {"frequency_cm-1": 215, "symmetry": "B1u (∥ c)", "relative_intensity": 34, "raman_active": false, "kinetic_energy": "S 91%", "motion": "stretches La–S and Th–S"}, {"frequency_cm-1": 221, "symmetry": "B3u (∥ a)", "relative_intensity": 24, "raman_active": false, "kinetic_energy": "S 91%", "motion": "stretches Th–S and La–S"}, {"frequency_cm-1": 222, "symmetry": "B1u (∥ c)", "relative_intensity": 1, "raman_active": false, "kinetic_energy": "S 99%", "motion": "stretches La–S"}, {"frequency_cm-1": 226, "symmetry": "B3u (∥ a)", "relative_intensity": 2, "raman_active": false, "kinetic_energy": "S 98%", "motion": "stretches Th–S"}, {"frequency_cm-1": 228, "symmetry": "B2g", "relative_intensity": null, "raman_active": true, "kinetic_energy": "S 91%", "motion": "stretches Th–S and La–S"}, {"frequency_cm-1": 229, "symmetry": "Au", "relative_intensity": null, "raman_active": false, "kinetic_energy": "S 98%", "motion": "stretches La–S"}, {"frequency_cm-1": 230, "symmetry": "Ag", "relative_intensity": null, "raman_active": true, "kinetic_energy": "S 95%", "motion": "stretches Th–S"}, {"frequency_cm-1": 232, "symmetry": "B3g", "relative_intensity": null, "raman_active": true, "kinetic_energy": "S 96%", "motion": "stretches La–S"}, {"frequency_cm-1": 233, "symmetry": "B1u (∥ c)", "relative_intensity": 4, "raman_active": false, "kinetic_energy": "S 98%", "motion": "stretches Th–S and La–S"}, {"frequency_cm-1": 235, "symmetry": "B2g", "relative_intensity": null, "raman_active": true, "kinetic_energy": "S 95%"}, {"frequency_cm-1": 235, "symmetry": "B1g", "relative_intensity": null, "raman_active": true, "kinetic_energy": "S 99%", "motion": "stretches La–S"}, {"frequency_cm-1": 243, "symmetry": "B3u (∥ a)", "relative_intensity": 10, "raman_active": false, "kinetic_energy": "S 98%", "motion": "stretches Th–S"}, {"frequency_cm-1": 253, "symmetry": "B1u (∥ c)", "relative_intensity": 1, "raman_active": false, "kinetic_energy": "S 99%", "motion": "stretches La–S"}, {"frequency_cm-1": 255, "symmetry": "B2u (∥ b)", "relative_intensity": 0, "raman_active": false, "kinetic_energy": "S 99%", "motion": "stretches La–S"}, {"frequency_cm-1": 258, "symmetry": "Ag", "relative_intensity": null, "raman_active": true, "kinetic_energy": "S 99%", "motion": "stretches La–S"}, {"frequency_cm-1": 259, "symmetry": "Au", "relative_intensity": null, "raman_active": false, "kinetic_energy": "S 91%", "motion": "stretches Th–S"}, {"frequency_cm-1": 263, "symmetry": "B2u (∥ b)", "relative_intensity": 28, "raman_active": false, "kinetic_energy": "S 91%", "motion": "stretches Th–S"}, {"frequency_cm-1": 264, "symmetry": "B2g", "relative_intensity": null, "raman_active": true, "kinetic_energy": "S 97%", "motion": "stretches La–S"}, {"frequency_cm-1": 269, "symmetry": "B1g", "relative_intensity": null, "raman_active": true, "kinetic_energy": "S 93%", "motion": "stretches Th–S"}, {"frequency_cm-1": 270, "symmetry": "B3g", "relative_intensity": null, "raman_active": true, "kinetic_energy": "S 92%", "motion": "stretches Th–S"}, {"frequency_cm-1": 271, "symmetry": "B3u (∥ a)", "relative_intensity": 4, "raman_active": false, "kinetic_energy": "S 94%", "motion": "stretches Th–S"}, {"frequency_cm-1": 274, "symmetry": "Au", "relative_intensity": null, "raman_active": false, "kinetic_energy": "S 98%", "motion": "stretches La–S"}, {"frequency_cm-1": 275, "symmetry": "B2g", "relative_intensity": null, "raman_active": true, "kinetic_energy": "S 93%", "motion": "stretches Th–S and La–S"}, {"frequency_cm-1": 283, "symmetry": "B3g", "relative_intensity": null, "raman_active": true, "kinetic_energy": "S 99%", "motion": "stretches La–S and Th–S"}, {"frequency_cm-1": 286, "symmetry": "B2g", "relative_intensity": null, "raman_active": true, "kinetic_energy": "S 98%", "motion": "stretches Th–S and La–S"}, {"frequency_cm-1": 288, "symmetry": "Ag", "relative_intensity": null, "raman_active": true, "kinetic_energy": "S 97%", "motion": "stretches Th–S"}, {"frequency_cm-1": 292, "symmetry": "B3u (∥ a)", "relative_intensity": 1, "raman_active": false, "kinetic_energy": "S 100%", "motion": "stretches La–S"}, {"frequency_cm-1": 297, "symmetry": "B1g", "relative_intensity": null, "raman_active": true, "kinetic_energy": "S 95%", "motion": "stretches La–S"}, {"frequency_cm-1": 309, "symmetry": "B2g", "relative_intensity": null, "raman_active": true, "kinetic_energy": "S 97%", "motion": "stretches Th–S and La–S"}, {"frequency_cm-1": 311, "symmetry": "B1u (∥ c)", "relative_intensity": 6, "raman_active": false, "kinetic_energy": "S 89%"}, {"frequency_cm-1": 318, "symmetry": "Ag", "relative_intensity": null, "raman_active": true, "kinetic_energy": "S 99%", "motion": "stretches Th–S and La–S"}, {"frequency_cm-1": 323, "symmetry": "B3u (∥ a)", "relative_intensity": 0, "raman_active": false, "kinetic_energy": "S 98%", "motion": "stretches Th–S"}, {"frequency_cm-1": 329, "symmetry": "B1u (∥ c)", "relative_intensity": 4, "raman_active": false, "kinetic_energy": "S 100%", "motion": "stretches Th–S"}]}, "ground_state": {"method": "r²SCAN", "program": "dft", "energy_above_hull_meV_per_atom": 0, "magnetic_order": "none"}, "notes_on_the_results": {"notes": ["The second strongest line, at 166 cm⁻¹, is 96% as strong as the strongest, so a small error could make them change places.", "The Born charges, as means over directions and each element's atoms, are 4.23 for La, 5.25 for Th and −2.74 for S. A line's dipole needn't follow from the mean Born charges, since their principal values run from −3.36 to −2.05 for S."]}, "run_times": {"this_property": ["r²SCAN DFPT Γ-point phonons, permittivity and Born charges with their ground state (32 atoms, 24 k-points, further k-points of its own for the field's response): 6.9 min on 16 vCPUs (Intel Xeon)."]}}